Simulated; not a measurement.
{"formula": "Rb8H3Cl4F", "space_group": "R-3m", "property": "electric field gradients and quadrupole couplings", "method": {"name": "r²SCAN+rVV10", "program": "dft", "known_error": "In our tests on 74 crystals, 83 quadrupole couplings of various elements lay typically 10% from the measured ones, and within 25% four times in five, though small ones can be far off."}, "notes": ["The gradients are for atoms at rest. Vzz is the tensor's principal value of largest size. A coupling is the size of eQVzz/h, for the isotope's tabulated quadrupole moment Q (Stone, IAEA, INDC(NDS)-0833, 2021). A site's number counts its element's sites in the structure's order.", "Our tests had no ²H.", "The remaining notes are on the crystal's structure and ground state.", "The gap in r²SCAN+rVV10 is typically 20 to 30% too narrow, by our tests."], "values": {"sites": {"Rb1": {"Vzz_1e21_V_per_m2": 0.006, "asymmetry": 0.0, "isotope": "87Rb", "quadrupole_coupling_size_MHz": 0.021, "highest_NQR_line_MHz": 0.01}, "Rb2": {"Vzz_1e21_V_per_m2": 0.23, "asymmetry": 0.28, "isotope": "87Rb", "quadrupole_coupling_size_MHz": 0.736, "highest_NQR_line_MHz": 0.373}, "H": {"Vzz_1e21_V_per_m2": -0.022, "asymmetry": 0.27, "isotope": "2H", "quadrupole_coupling_size_MHz": 0.0015, "highest_NQR_line_MHz": 0.0013}, "Cl1": {"Vzz_1e21_V_per_m2": 0.83, "asymmetry": 0.0, "Vzz_axis": "along c", "isotope": "35Cl", "quadrupole_coupling_size_MHz": 1.64, "highest_NQR_line_MHz": 0.818}, "Cl2": {"Vzz_1e21_V_per_m2": 0.93, "asymmetry": 0.37, "Vzz_axis": "at 48° to its shortest bond (to Rb)", "isotope": "35Cl", "quadrupole_coupling_size_MHz": 1.84, "highest_NQR_line_MHz": 0.941}, "F": {"Vzz_1e21_V_per_m2": -0.24, "asymmetry": 0.0}}}, "structure": {"cell": {"a": 8.746, "c": 21.643}, "sites": [["Rb", "6c", 0, 0, 0.2413], ["Rb", "18h", 0.1629, 0.8371, 0.5732], ["H", "9d", 0.5, 0, 0.5], ["Cl", "3a", 0, 0, 0], ["Cl", "9e", 0.5, 0, 0], ["F", "3b", 0, 0, 0.5]], "relaxed_in": "r²SCAN+rVV10", "starting_structure": "a calculated one from the Alexandria database"}, "ground_state": {"method": "r²SCAN+rVV10", "program": "dft", "energy_above_hull_meV_per_atom": 21, "magnetic_order": "none"}, "notes_on_the_results": {"notes": ["By Löwdin's projections, Cl1's p orbital along the axis of Vzz holds 1.93 electrons, and the two across it 1.94 each on average; Cl2's p orbital along the axis of Vzz holds 1.93 electrons, and the two across it 1.94 each on average. These counts move charge from anions to cations, so they compare only between sites with like neighbours, and to about 0.03 electron. In our tests an imbalance of under 0.2 electron followed the gradient poorly."]}, "run_times": {"this_property": ["r²SCAN+rVV10 single point with electric field gradients (16 atoms, 108 k-points): 15 s on 16 vCPUs (Intel Xeon).", "r²SCAN+rVV10 single point (16 atoms, 108 k-points): 10 s on 16 vCPUs (Intel Xeon).", "Together these used 6.7 vCPU-minutes."]}}